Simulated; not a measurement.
{"formula": "Tb3Au3Sb4", "space_group": "I-43d", "property": "lattice thermal conductivity", "of": {"temperature_K": 300}, "method": {"name": "the phonons' Boltzmann equation with three-phonon, four-phonon and isotope scattering, and wave-like tunnelling between branches, on forces from r²SCAN", "program": "Our DFT code, phono3py 4.13 and FourPhonon 1.3, with our own scripts for the force constants", "known_error": "In our test of r²SCAN near 300 K on 44 crystals that are bonded in three dimensions, it lay typically 13% above single crystals' measured values and 50% above polycrystals', and one in ten was off by a factor of 2."}, "notes": ["The crystal is taken as perfectly ordered, and any mixing of its elements on one kind of site, as in a solid solution, would usually lower the conductivity, and greatly if their masses differ widely.", "The conductivity is a mean over directions, for the perfect lattice as it is at 0 K, whether or not that survives to this temperature.", "The force constants were fitted to the forces in 50 randomly displaced supercells, with Born charges found by perturbation theory in our DFT code with r²SCAN.", "The strongest bonds set the cubic forces' share, which says little of a loosely held atom.", "The carriers' medians are weighted by the heat that each mode carries, and that of the free path needn't be the product of the other two. These medians follow whichever modes still carry the heat, so more scattering can raise them.", "Branches are counted from the lowest at each wavevector.", "The phonons' mesh has 343 wavevectors, and a listed mode's share of the heat is that of all its equivalent wavevectors together. The modes nearest Γ also stand for the longer waves that the mesh misses, so their shares, and those of the lowest frequencies, depend on the mesh.", "Tunnelling between branches is in the conductivity, and is left out of the shares of the heat and of the medians.", "The 4f levels of Tb, which scatter phonons and hold heat in a real crystal, are left out.", "Wavevectors q are in the reciprocal axes of the conventional cell.", "Our tests of these vibrations against measurement had no crystal with a partly filled 4f shell in the core.", "The values leave out spin–orbit coupling.", "The remaining notes are on the crystal's structure and ground state.", "Tb is calculated as trivalent, with its 4f electrons held in the core, so their moment and levels are left out. Its PAW file is pslibrary's, regenerated with an added f projector that was set by agreement with VASP.", "The ground state's values with spin–orbit coupling are our DFT code's without it, plus the changes that VASP finds in r²SCAN, since our DFT code can't add it with our PAW files that hold 4f electrons in the core."], "caution": "The crystal's structure or ground state is in some doubt; see the notes after the results.", "structure": {"cell": {"a": 9.904}, "sites": [["Tb", "12a", 0.375, 0, 0.25], ["Au", "12b", 0.875, 0, 0.25], ["Sb", "16c", 0.0871, 0.0871, 0.0871]], "relaxed_in": "r²SCAN", "starting_structure": "a calculated one from the Open Quantum Materials Database"}, "values": {"conductivity_W_per_m_K": 1.3, "isotopically_pure_conductivity_W_per_m_K": 1.4, "conductivity_in_100_nm_grains_W_per_m_K": 0.86, "frequency_below_which_heat_is_carried_in_100_nm_grains_cm-1": {"50%": 32, "90%": 88}, "percent_of_heat_by_the_lowest_three_branches_in_100_nm_grains": 74, "lattice_thermal_diffusivity_mm2_per_s": 0.8, "isochoric_heat_capacity_MJ_per_m3_K": 1.67, "heat_carriers": {"median_free_path_nm": 42, "median_speed_km_per_s": 1.8, "median_lifetime_ps": 26, "percent_of_heat_capacity_that_carries_half_the_heat": 0.27}, "frequency_below_which_heat_is_carried_cm-1": {"50%": 25, "90%": 67}, "percent_of_heat_by_frequency_cm-1": {"0 to 20": 27, "20 to 30": 33, "30 to 40": 16, "40 to 50": 9, "50 to 60": 2, "60 to 70": 3, "70 to 80": 2, "80 to 90": 1, "90 to 100": 1, "over 100": 5}, "percent_of_heat_by_branch": {"1": 31, "2": 23, "3": 30, "4": 1, "5": 0, "6": 1, "7 to 60": 14}, "modes_that_carry_the_most_heat": [{"branch": 3, "at": "q = (1/7, 1/7, 0)", "equivalent_wavevectors": 12, "frequency_cm-1": 25, "speed_km_per_s": 3.5, "lifetime_ps": 33, "percent_of_heat": 17.8}, {"branch": 1, "at": "q = (1/7, 1/7, 0)", "equivalent_wavevectors": 12, "frequency_cm-1": 13, "speed_km_per_s": 1.9, "lifetime_ps": 98, "percent_of_heat": 14.8}, {"branch": 2, "at": "q = (1/7, 1/7, 0)", "equivalent_wavevectors": 12, "frequency_cm-1": 14, "speed_km_per_s": 2.0, "lifetime_ps": 53, "percent_of_heat": 9.3}, {"branch": 3, "at": "q = (2/7, 1/7, 1/7)", "equivalent_wavevectors": 24, "frequency_cm-1": 41, "speed_km_per_s": 2.8, "lifetime_ps": 11, "percent_of_heat": 5.8}, {"branch": 3, "at": "q = (2/7, 0, 0)", "equivalent_wavevectors": 6, "frequency_cm-1": 34, "speed_km_per_s": 3.3, "lifetime_ps": 27, "percent_of_heat": 5.2}, {"branch": 1, "at": "q = (2/7, 1/7, 1/7)", "equivalent_wavevectors": 24, "frequency_cm-1": 23, "speed_km_per_s": 1.7, "lifetime_ps": 22, "percent_of_heat": 4.1}, {"branch": 2, "at": "q = (2/7, 1/7, 1/7)", "equivalent_wavevectors": 24, "frequency_cm-1": 23, "speed_km_per_s": 1.7, "lifetime_ps": 18, "percent_of_heat": 3.2}, {"branch": 1, "at": "q = (3/7, 2/7, 1/7)", "equivalent_wavevectors": 48, "frequency_cm-1": 32, "speed_km_per_s": 1.3, "lifetime_ps": 14, "percent_of_heat": 2.8}], "heat_capacity_weighted_anharmonic_linewidth_percent_of_frequency": 1.6, "cubic_forces_at_classical_thermal_displacements_percent_of_harmonic": 20, "four_phonon_percent_of_heat_carrying_phonons_scattering": 5, "tunnelling_percent_of_conductivity": 9}, "ground_state": {"method": "r²SCAN", "program": "our DFT code", "energy_above_hull_meV_per_atom": 0, "magnetic_order_without_4f_moments": "none"}, "notes_on_the_results": {"notes": ["The conductivity would be 4% higher without four-phonon scattering, and 1% higher in the relaxation-time approximation.", "Our own correction for the longest sound waves, which phono3py's mesh samples poorly, gives 19% of the conductivity.", "The grains' walls are taken to scatter every phonon. The conductivity in grains includes 0.12 W/(m K) of tunnelling, which was calculated again with the walls' scattering added to the modes' widths.", "Tunnelling isn't calculated again for the mean values without four-phonon scattering and with one isotope of each element, but is held at 0.12 W/(m K).", "By the fitted force constants, the lowest optical mode at Γ is 49 cm⁻¹, with 56% of its kinetic energy on Au, 34% on Tb and 11% on Sb; and the lowest mode of the waves that double the cell, at N, is 38 cm⁻¹, moving the atoms mostly across the wavevector, with 47% of its kinetic energy on Au, 33% on Tb and 20% on Sb. Under 40 cm⁻¹ the fit can be off by tens of cm⁻¹, and can hide a weak instability. A mode can be low because its atoms are heavy, so these shares needn't show which atom is held most loosely.", "A separate calculation of its harmonic spectrum, by frozen waves, found no imaginary mode at its own wavevectors.", "The remaining notes are on the crystal's structure and ground state.", "Without spin–orbit coupling, a narrow gap in r²SCAN of a compound of Sb, Te, Hg or Tl can be too wide as well as too narrow."]}, "run_times": {"this_property": ["Drawing of randomly displaced supercells: 2 s on 4 vCPUs (AMD EPYC).", "Our DFT code, r²SCAN single point, 54 runs: from 15 s (60 atoms, 4 k-points) to 1.7 min (100 atoms, 9 k-points) on 16 vCPUs, summing to 33 min.", "Our DFT code, r²SCAN DFPT permittivity and Born charges with their ground state (20 atoms, 4×4×4 k-mesh, 8×8×8 k-mesh for the field's response in a reduced basis): 5.1 min on 16 vCPUs (AMD EPYC).", "phono3py and FourPhonon, phonon Boltzmann transport with three-phonon scattering and randomly sampled four-phonon processes, after a fit of force constants to given forces (20 atoms, 343 three-phonon q-points): 89 s on 16 vCPUs (AMD EPYC).", "Together these used 11 vCPU-hours."]}}